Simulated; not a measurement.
{"formula": "CsVO(PO4)", "space_group": "P2_12_12_1", "property": "orbital make-up of the electronic states", "method": {"name": "r²SCAN+U (U = 1 eV on V), with Löwdin's projections of the states", "program": "our DFT code", "known_error": "In our tests on eleven compounds of Cr to Ni, VASP's U, which acts on other orbitals than our DFT code's, gave the d states 1 to 9 points more of the valence edge, in one made the lowest empty state another band's, and moved the d states' centre up by up to 0.4 eV and the anion's p down by up to 0.6 in the five where those were compared, while another choice of orbitals often changes a share by 10 to 60% of itself."}, "notes": ["Our DFT code projects the states on free atoms' orbitals, made orthogonal by Löwdin's method, and our own script averages over energy, so counts and shares are approximate.", "A shell's centre is the mean energy of the middle 80% of its filled states, over all its element's atoms, and its marks are the means around their 10% and 90% points. Its count includes its share of the bonds, so a formally empty shell has one too.", "What a shell has below the lowest energy that is counted, as in the 2s bands of N, O and F, is left out, so its count can be short.", "Energies are from the valence-band top, and states are counted down to −12 eV, or −17 for Cs 5p. A shell may have gaps between its marks, so its centre is a mean and needn't be a level. Weight in a distant band can pull a mark far out, and the centre too.", "The U lowers the filled states of the shell that it acts on and raises the empty ones, so these figures depend on its size.", "The shares of the highest filled and the lowest empty state are means over any states that are degenerate with them. Those within 0.3 eV can differ, since a flatter band nearby can outweigh that state.", "The rest of the states lies in shells that aren't named, such as most elements' outer s, or in no orbital, as between the atoms. Most metals' empty p shells aren't projected on, so their neighbours' counts and shares take in part of that weight.", "The empty d shell of Cs isn't projected on, so the other atoms' shares take in part of that weight.", "These states are calculated without spin–orbit coupling, which would split Cs 5p.", "The remaining notes are on the crystal's structure and ground state.", "r²SCAN+U can choose the wrong magnetic order, or give one to a crystal that really has none.", "A U can give moments to a compound with one d electron that really has none, as it does the metal SrVO₃, and VO₂, whose ions really pair."], "caution": "The crystal's structure or ground state is in some doubt; see the notes after the results.", "structure": {"cell": {"a": 7.391, "b": 7.702, "c": 9.758}, "sites": [["Cs", "4a", 0.1311, 0.1357, 0.336], ["V", "4a", 0.1113, 0.5691, 0.5399], ["P", "4a", 0.1579, 0.3647, 0.8446], ["O", "4a", 0.0129, 0.7529, 0.6586], ["O", "4a", 0.0507, 0.9588, 0.0257], ["O", "4a", 0.1557, 0.5062, 0.9587], ["O", "4a", 0.1739, 0.7409, 0.3934], ["O", "4a", 0.1922, 0.4442, 0.7041]], "relaxed_in": "r²SCAN+U (U = 1 eV on V)", "starting_structure": "a measured one from the Crystallography Open Database"}, "values": {"filled_shells": {"Cs 5p": {"electrons_per_atom": 6.0, "centre_eV": -7.09, "lower_mark_eV": -7.4, "upper_mark_eV": -5.9}, "V 3d": {"electrons_per_atom": 3.1, "centre_eV": -3.19, "lower_mark_eV": -6.3, "upper_mark_eV": -0.1}, "P 3p": {"electrons_per_atom": 1.0, "centre_eV": -6.38, "lower_mark_eV": -7.3, "upper_mark_eV": -4.2}, "O 2p": {"electrons_per_atom": 4.9, "centre_eV": -3.96, "lower_mark_eV": -7.1, "upper_mark_eV": -2.1}}, "shares_within_0.3_eV_of_the_valence_band_top_percent": {"V 3d": 77, "O 2p": 20, "P 3p": 1, "the rest": 2}, "shares_within_0.3_eV_of_the_conduction_band_bottom_percent": {"V 3d": 69, "O 2p": 26, "P 3p": 1, "the rest": 5}, "shares_of_the_highest_filled_state_percent": {"V 3d": 75, "O 2p": 22, "P 3p": 1, "the rest": 2}, "shares_of_the_lowest_empty_state_percent": {"V 3d": 70, "O 2p": 23, "P 3p": 1, "the rest": 6}, "other_spins_edge_below_the_valence_band_top_eV": 1.73, "other_spins_edge_above_the_conduction_band_bottom_eV": 0.69, "top_and_bottom_have_opposite_spins": false}, "ground_state": {"method": "r²SCAN+U", "program": "our DFT code", "energy_above_hull_meV_per_atom": 0, "magnetic_order": "ferromagnetic", "kind_of_order_is_decided_in_this_method": false}, "notes_on_the_results": {"notes": ["The highest energy at which Cs 5p holds most of the states is −7.03 eV, with no empty range between that and the next filled states.", "The remaining notes are on the crystal's structure and ground state.", "The magnetic order is undecided, since the lowest states are too close to rank with confidence.", "The gap depends on the order: in r²SCAN+U and on the same k-points, another state, with opposed spins and no net moment, has a gap that is 0.07 eV wider.", "The electrons with a U may settle in several states, and this is the lowest that a search found in this cell."]}, "run_times": {"this_property": ["Our DFT code, r²SCAN+U single point with density of states (32 atoms, 48 k-points, 384-point k-mesh for the density of states, spin-polarised): 6.1 min on 16 vCPUs (AMD EPYC)."]}}